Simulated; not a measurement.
{"formula": "KGaH4", "space_group": "Pnma", "property": "point defect", "of": {"defect": "K vacancy"}, "method": {"name": "r²SCAN supercell at one k-point, searched from several starting structures in PBEsol, corrected for its size, and set against HSE06's band edges", "program": "VASP 6.6.1, with our DFT code for the band edges and the permittivity, and pydefect 0.10.1 for the correction"}, "notes": ["Charges from +1 to −1 were calculated, in a supercell of 96 atoms whose images lie 11.5 Å apart. There, at one mean-value k-point, away from Γ, VASP relaxed six defect structures with PBEsol, and then, with r²SCAN, the best at each charge that the defect held. A relaxation stops, often at its first step in the second functional, once it is predicted to gain under 4 meV more in the first or 8 meV in the second, and that gain is counted. One that runs out of steps may have up to 50 meV left. The size correction (after Kumagai and Oba) uses a static permittivity of 6.0 to 8.2 by axis.", "The remaining notes are on the crystal's structure and ground state.", "The gap in r²SCAN is typically 20 to 30% too narrow, by our tests."], "caution": "Some of these results are doubtful; see the notes after them.", "structure": {"cell": {"a": 8.944, "b": 5.511, "c": 7.213}, "sites": [["K", "4c", 0.1793, 0.25, 0.1651], ["Ga", "4c", 0.0668, 0.25, 0.6905], ["H", "4c", 0.1998, 0.25, 0.546], ["H", "4c", 0.4078, 0.25, 0.904], ["H", "8d", 0.0835, 0.0175, 0.8198]], "relaxed_in": "r²SCAN", "starting_structure": "a measured one, of the deuterated compound, from the Crystallography Open Database"}, "values": {"stable_charges": null, "transition_levels": null, "formation_energy_with_fermi_level_at_valence_band_top_eV": null, "formation_energy_with_fermi_level_in_mid_gap_eV": null}, "ground_state": {"method": "r²SCAN", "program": "our DFT code", "energy_above_hull_meV_per_atom": 0, "magnetic_order": "none"}, "notes_on_the_results": {"notes": ["The band edges are HSE06's, by our DFT code, 6.2 eV apart. Aligned by the mean electrostatic potential, HSE06's valence-band top lies 0.43 eV below r²SCAN's, and its conduction-band bottom 0.26 eV above r²SCAN's, whose gap is 5.54 eV with the supercell's settings. Unless it is said below, a deep level stays put while those edges move, so its depth changes by that edge's shift.", "The defect's levels aren't settled, since at a charge of +1 the whole cell rearranged. Started from the same rearrangement, the perfect supercell gains nothing that matters in PBEsol, so the rearrangement is the defect's own, and reaches too far for this cell.", "The study goes on without counting those runs of the defect, so none of the numbers below is settled. That leaves no calculated state at a charge of +1, though one there may be stable. It may lie far lower, so any formation energy below may be far too high, and any charge beyond those that were calculated is a guess. As the Fermi level rises through the gap, the defect's charge goes from 0 to −1. (0/−1) lies 2.43 eV above the valence-band top and 3.81 eV below the conduction-band bottom: its hole traps itself on a single Ga (one with 4 H neighbours). That comes from the closed shell's own orbital, counted from the band edge, which avoids the self-interaction that spreads such a carrier. This level moves with that edge, so HSE06's shift is no part of its depth.", "At a charge of −1, its 12 nearest H (at first 2.75 to 3.34 Å away) move about 0.1 Å outwards. At a charge of 0 the defect has the trapped hole. 61% of its orbital is on one Ga, with 6% on one K nearby. The Ga's 4 bonds to H, of 1.57 to 1.61 Å, change by between −0.01 and +1.67 Å. The Ga moves 1.59 Å relative to those neighbours. A bond forms between two H, which close from 2.62 to 0.74 Å.", "Formation energy, not settled: 2.03 eV with the Fermi level in mid-gap (2.72 eV at the valence-band top and −1.09 eV at the conduction-band bottom), with a chemical potential, counted from the element at 0 K, of −0.85 eV for K, in equilibrium with solid KGaH₂ (structure by analogy) and solid K₃Ga₁₃ from the Materials Project. By these energies the crystal can't form from H₂ at 1000 K and 1 bar (−0.71 eV for H), so the growth that needs the least of that gas is taken, whether or not it is the best. Under the conditions that favour it least, it costs 0.42 eV more. Where the energy is below zero, the defect would form until it had moved the Fermi level.", "At a charge of 0 the defect can capture an electron from the conduction-band bottom, which frees 3.81 eV. Its luminescence isn't settled, since its levels aren't, so these numbers are only for information. The atoms then rearrange, by 9.5 amu^½ Å in mass-weighted distance, and give 2.55 eV to phonons, so the emission peaks at 1.26 eV. Of that relaxation, 0.31 eV is the correction for the cell's size, mostly for the ions' polarisation beyond it. The motion and its forces are only those within the cell. An atom moves by 1.5 Å or more, so that distance is too long if a like site lies nearer. By the forces that set off that motion, the phonons' mean energy is 48 meV, and so the Huang–Rhys factor is 53. That makes the band 0.83 eV wide at half its height in the cold, and 0.97 eV at 300 K. The two states' parabolas cross 0.15 eV up, which is the classical barrier to capture without light. Any error in HSE06's gap passes into these energies.", "At a charge of +1 at least one starting structure didn't settle, or rearranged the whole cell, and is left out.", "These further numbers aren't settled. A state at a charge of +1 isn't counted, since the whole cell rearranged. If it is counted, then by r²SCAN's own states, at +1, 0 and −1, without the trapped one, (+1/−1) lies 3.00 eV above the valence-band top.", "The remaining notes are on the crystal's structure and ground state.", "An estimate puts this formula's other structure higher. It rests on a stored DFT result in ABINIT's r²SCAN, shifted by a fit to the scale of our DFT code's r²SCAN. Only the shift depends on a structure that a learned potential relaxed."], "on_the_method": {"known_error": "This sort of defect wasn't checked systematically, but donors' levels deeper than 0.1 eV were 0.4 eV from measured ones on average, and anion vacancies' 0.6 eV; formation energies were 0.5 eV off for Schottky and Frenkel pairs, nearly all in halides, and a like calculation of neutral oxygen vacancies was 0.8 eV off."}}, "run_times": {"this_property": ["Our DFT code, r²SCAN single point (24 atoms, 36 k-points): 10 s on 4 vCPUs (AMD EPYC).", "Our DFT code, HSE06 single point with band energies (24 atoms, 16 k-points, bands at 5 k-points): 77 s on 16 vCPUs (AMD EPYC).", "Our DFT code, r²SCAN single point with band energies (24 atoms, 64 k-points, bands at 4 k-points): 13 s on 4 vCPUs (AMD EPYC).", "Our DFT code, r²SCAN DFPT Γ-point phonons, permittivity and Born charges with their ground state (24 atoms, 36 k-points, further k-points of its own for the field's response): 31 s on 16 vCPUs (AMD EPYC).", "pydefect, finite-size charge corrections, 14 runs: 2 to 3 s each on 4 vCPUs, summing to 34 s.", "Its runs, timed or not, include those on the perfect crystal, and any on an element, but not those behind its hull of competing phases."]}}